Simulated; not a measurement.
{"formula": "ZrCrCo", "space_group": "Amm2", "property": "Bader charges", "method": {"name": "r²SCAN, with Bader's analysis of the density", "program": "our DFT code", "known_error": "In our tests on over 100 crystals, our DFT code's and VASP's mean charges of an element differed by 0.01 e in the median, and by about 0.3 e at most, in perchlorates, where our DFT code's match a calculation with all the electrons."}, "notes": ["Sites are numbered by element in the order of the structure's list, and are given only where an element's atoms differ by 0.05 e or more.", "A Bader charge is not an oxidation state: in a salt it's usually smaller, and in an alloy it also counts how the atoms share the space.", "Our own script averages the atoms' charges, and gives any maximum of the density on a bond between two like atoms of a non-metal or metalloid to those atoms.", "Electrons between the atoms, as in an electride, count as an atom's unless the density has a maximum there.", "The remaining notes are on the crystal's structure and ground state.", "r²SCAN puts the magnetic metals Cr, Fe and Co too low in energy beside many of their compounds, so one that has been made can seem unstable, most of all where that element is among its competing phases.", "r²SCAN can give a metal moments that are too large, or that the real one lacks, and can choose the wrong order."], "caution": "The crystal's structure or ground state is in some doubt; see the notes after the results.", "structure": {"cell": {"a": 8.249, "b": 4.915, "c": 8.991}, "sites": [["Zr", "4c", 0.194, 0, 0], ["Zr", "4c", 0.3161, 0, 0.3288], ["Cr", "2a", 0, 0, 0.4966], ["Cr", "2b", 0.5, 0, 0.8278], ["Cr", "4d", 0, 0.2459, 0.2465], ["Co", "4c", 0.2545, 0, 0.6612], ["Co", "4e", 0.5, 0.2487, 0.0797]], "relaxed_in": "r²SCAN", "starting_structure": "a calculated one from the Materials Project"}, "values": {"mean_charges_e": {"Zr": 1.25, "Cr": -0.3, "Co": -0.95}, "charges_of_unlike_sites_e": {"Cr1": -0.39, "Cr2": -0.08, "Cr3": -0.36, "Co1": -1.06, "Co2": -0.85}, "mean_basin_volumes_Å3": {"Zr": 14.9, "Cr": 14.9, "Co": 15.8}}, "ground_state": {"method": "r²SCAN", "program": "our DFT code", "energy_above_hull_meV_per_atom": 178, "magnetic_order": "ferrimagnetic"}, "notes_on_the_results": {"notes": ["The remaining notes are on the crystal's structure and ground state.", "A non-collinear magnetic order, of which none was calculated, is likely to be lower.", "In its magnetic order, a distortion strains the crystal by up to 2.1% and shifts atoms by up to 0.05 Å, which is averaged out in the structure that is given."]}, "run_times": {"this_property": ["Our DFT code, r²SCAN single point with Bader charges (12 atoms, 480 k-points, spin-polarised): 2.8 min on 16 vCPUs (Intel Xeon)."]}}